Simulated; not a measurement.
{"formula": "La7TcBr12", "space_group": "R-3", "property": "Bader charges", "method": {"name": "r²SCAN+rVV10, with Bader's analysis of the density", "program": "our DFT code", "known_error": "In our tests on over 100 crystals, our DFT code's and VASP's mean charges of an element differed by 0.01 e in the median, and by about 0.3 e at most, in perchlorates, where our DFT code's match a calculation with all the electrons."}, "notes": ["Sites are numbered by element in the order of the structure's list, and are given only where an element's atoms differ by 0.05 e or more.", "A Bader charge is not an oxidation state: in a salt it's usually smaller, and in an alloy it also counts how the atoms share the space.", "Our own script averages the atoms' charges, and gives any maximum of the density on a bond between two like atoms of a non-metal or metalloid to those atoms.", "The remaining notes are on the crystal's structure and ground state.", "r²SCAN+rVV10 can choose the wrong magnetic order, or give one to a crystal that really has none."], "caution": "The crystal's structure or ground state is in some doubt; see the notes after the results.", "structure": {"cell": {"a": 15.407, "c": 10.295}, "sites": [["La", "3a", 0, 0, 0], ["La", "18f", 0.0434, 0.1653, 0.3405], ["Tc", "3b", 0, 0, 0.5], ["Br", "18f", 0.0254, 0.5883, 0.1627], ["Br", "18f", 0.0496, 0.1867, 0.8468]], "relaxed_in": "r²SCAN+rVV10", "starting_structure": "a calculated one from the Alexandria database"}, "values": {"mean_charges_e": {"La": 1.58, "Tc": -2.21, "Br": -0.74}, "charges_of_unlike_sites_e": {"La1": 1.65, "La2": 1.57}, "mean_basin_volumes_Å3": {"La": 24.1, "Tc": 34.4, "Br": 40.9}}, "ground_state": {"method": "r²SCAN+rVV10", "program": "our DFT code", "energy_above_hull_meV_per_atom": 17, "magnetic_order": "antiferromagnetic"}, "notes_on_the_results": {"notes": ["The remaining notes are on the crystal's structure and ground state.", "In r²SCAN+rVV10, a gap as narrow as this crystal's is often half the real one, or less."]}, "run_times": {"this_property": ["Our DFT code, r²SCAN+rVV10 single point with Bader charges, with its SCF unconverged (40 atoms, 32 k-points, spin-polarised): 35 min on 16 vCPUs (Intel Xeon).", "Our DFT code, r²SCAN+rVV10 single point with Bader charges (40 atoms, 32 k-points, spin-polarised): 19 min on 32 vCPUs (Intel Xeon).", "Together these used 19 vCPU-hours."]}}